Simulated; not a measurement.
{"formula": "V4O7F5", "space_group": "P1", "property": "infrared spectrum", "method": {"name": "r²SCAN+U (U = 1 eV on V), from the harmonic vibrations at Γ and the Born charges, with those charges from Berry phases, and with the electronic permittivity in HSE06", "program": "dft", "known_error": "In our tests of r²SCAN on 200 measured infrared and Raman lines of 41 crystals, half of the frequencies were within 1.6% and nine in ten within 7%, soft ones worst, but no intensity was compared with a measurement; none of those tests was on a magnet."}, "notes": ["In our tests HSE06's electronic permittivity was 5% below the measured one in MnO, and 7 to 25% below PBEsol+U's in four oxides.", "By symmetry, the optical modes are 45A, seen in both Raman and infrared spectra.", "Only a few kinds of bond are examined in naming a mode's motion, so it may also stretch others.", "The lines are at their harmonic, transverse frequencies. Stability away from Γ wasn't calculated. Intensities are areas, averaged over directions and for a mole of the formula as it's written. A relative one has the largest as 100. Only the main shares of the kinetic energy are given.", "The remaining notes are on the crystal's structure and ground state.", "r²SCAN+U can choose the wrong magnetic order, or give one to a crystal that really has none.", "A U can give moments to a compound with one d electron that really has none, as it does the metal SrVO₃, and VO₂, whose ions really pair."], "caution": "Some of these results are doubtful; see the notes after them.", "structure": {"cell": {"a": 5.186, "b": 5.2, "c": 8.892, "alpha": 105.43, "beta": 90.92, "gamma": 119.62}, "sites": [["V", "1a", 0, 0, 0], ["V", "1a", 0.1694, 0.4792, 0.7597], ["V", "1a", 0.4871, 0.9895, 0.4956], ["V", "1a", 0.7583, 0.4908, 0.2599], ["O", "1a", 0.1111, 0.7479, 0.9415], ["O", "1a", 0.1046, 0.7447, 0.3668], ["O", "1a", 0.1527, 0.232, 0.8924], ["O", "1a", 0.6039, 0.7534, 0.4329], ["O", "1a", 0.6355, 0.2365, 0.3873], ["O", "1a", 0.8116, 0.2662, 0.6783], ["O", "1a", 0.8042, 0.2651, 0.1125], ["F", "1a", 0.2792, 0.7938, 0.6567], ["F", "1a", 0.2887, 0.2522, 0.1841], ["F", "1a", 0.3189, 0.2859, 0.609], ["F", "1a", 0.6209, 0.7589, 0.8707], ["F", "1a", 0.7494, 0.7547, 0.1523]], "relaxed_in": "r²SCAN+U (U = 1 eV on V)", "starting_structure": "a calculated one from the Materials Project"}, "values": {"infrared_active_lines": 45, "strongest_line_cm-1": 691, "its_intensity_km_per_mol": 3097, "total_intensity_km_per_mol": 21529, "highest_polar_longitudinal_frequency_cm-1": 1057, "lines": [{"frequency_cm-1": 59, "symmetry": "A", "relative_intensity": 1, "raman_active": true, "kinetic_energy": "F 50%, O 47%"}, {"frequency_cm-1": 80, "symmetry": "A", "relative_intensity": 0, "raman_active": true, "kinetic_energy": "O 54%, F 39%"}, {"frequency_cm-1": 113, "symmetry": "A", "relative_intensity": 0, "raman_active": true, "kinetic_energy": "O 40%, V 31%, F 29%"}, {"frequency_cm-1": 118, "symmetry": "A", "relative_intensity": 2, "raman_active": true, "kinetic_energy": "O 41%, F 38%, V 21%"}, {"frequency_cm-1": 121, "symmetry": "A", "relative_intensity": 1, "raman_active": true, "kinetic_energy": "F 39%, O 34%, V 27%"}, {"frequency_cm-1": 138, "symmetry": "A", "relative_intensity": 4, "raman_active": true, "kinetic_energy": "F 55%, O 28%, V 17%"}, {"frequency_cm-1": 153, "symmetry": "A", "relative_intensity": 2, "raman_active": true, "kinetic_energy": "O 49%, F 45%"}, {"frequency_cm-1": 173, "symmetry": "A", "relative_intensity": 3, "raman_active": true, "kinetic_energy": "F 54%, O 38%"}, {"frequency_cm-1": 176, "symmetry": "A", "relative_intensity": 3, "raman_active": true, "kinetic_energy": "O 59%, F 31%"}, {"frequency_cm-1": 207, "symmetry": "A", "relative_intensity": 17, "raman_active": true, "kinetic_energy": "V 44%, F 33%, O 23%"}, {"frequency_cm-1": 216, "symmetry": "A", "relative_intensity": 30, "raman_active": true, "kinetic_energy": "F 42%, V 40%, O 19%"}, {"frequency_cm-1": 220, "symmetry": "A", "relative_intensity": 14, "raman_active": true, "kinetic_energy": "O 41%, F 37%, V 23%"}, {"frequency_cm-1": 229, "symmetry": "A", "relative_intensity": 6, "raman_active": true, "kinetic_energy": "F 50%, O 40%"}, {"frequency_cm-1": 245, "symmetry": "A", "relative_intensity": 6, "raman_active": true, "kinetic_energy": "O 37%, V 32%, F 31%"}, {"frequency_cm-1": 252, "symmetry": "A", "relative_intensity": 22, "raman_active": true, "kinetic_energy": "F 60%, V 26%"}, {"frequency_cm-1": 257, "symmetry": "A", "relative_intensity": 11, "raman_active": true, "kinetic_energy": "F 38%, O 36%, V 26%"}, {"frequency_cm-1": 275, "symmetry": "A", "relative_intensity": 17, "raman_active": true, "kinetic_energy": "F 36%, O 33%, V 32%"}, {"frequency_cm-1": 280, "symmetry": "A", "relative_intensity": 1, "raman_active": true, "kinetic_energy": "F 58%, O 23%, V 20%"}, {"frequency_cm-1": 295, "symmetry": "A", "relative_intensity": 10, "raman_active": true, "kinetic_energy": "F 49%, O 36%"}, {"frequency_cm-1": 300, "symmetry": "A", "relative_intensity": 0, "raman_active": true, "kinetic_energy": "F 44%, V 28%, O 27%"}, {"frequency_cm-1": 309, "symmetry": "A", "relative_intensity": 21, "raman_active": true, "kinetic_energy": "O 59%, V 22%, F 19%"}, {"frequency_cm-1": 332, "symmetry": "A", "relative_intensity": 12, "raman_active": true, "kinetic_energy": "F 38%, O 34%, V 28%"}, {"frequency_cm-1": 339, "symmetry": "A", "relative_intensity": 11, "raman_active": true, "kinetic_energy": "O 51%, V 31%, F 18%"}, {"frequency_cm-1": 350, "symmetry": "A", "relative_intensity": 6, "raman_active": true, "kinetic_energy": "O 39%, V 37%, F 24%"}, {"frequency_cm-1": 362, "symmetry": "A", "relative_intensity": 3, "raman_active": true, "kinetic_energy": "O 42%, V 30%, F 28%"}, {"frequency_cm-1": 367, "symmetry": "A", "relative_intensity": 10, "raman_active": true, "kinetic_energy": "O 51%, V 30%, F 19%"}, {"frequency_cm-1": 375, "symmetry": "A", "relative_intensity": 3, "raman_active": true, "kinetic_energy": "O 51%, F 26%, V 23%"}, {"frequency_cm-1": 393, "symmetry": "A", "relative_intensity": 7, "raman_active": true, "kinetic_energy": "O 73%, V 16%"}, {"frequency_cm-1": 410, "symmetry": "A", "relative_intensity": 2, "raman_active": true, "kinetic_energy": "O 78%"}, {"frequency_cm-1": 415, "symmetry": "A", "relative_intensity": 6, "raman_active": true, "kinetic_energy": "O 69%, V 16%, F 15%"}, {"frequency_cm-1": 441, "symmetry": "A", "relative_intensity": 4, "raman_active": true, "kinetic_energy": "O 57%, V 34%"}, {"frequency_cm-1": 442, "symmetry": "A", "relative_intensity": 5, "raman_active": true, "kinetic_energy": "O 60%, V 23%, F 17%"}, {"frequency_cm-1": 463, "symmetry": "A", "relative_intensity": 0, "raman_active": true, "kinetic_energy": "V 53%, O 30%, F 17%"}, {"frequency_cm-1": 475, "symmetry": "A", "relative_intensity": 33, "raman_active": true, "kinetic_energy": "F 62%, O 21%, V 18%"}, {"frequency_cm-1": 491, "symmetry": "A", "relative_intensity": 15, "raman_active": true, "kinetic_energy": "F 53%, V 28%, O 19%"}, {"frequency_cm-1": 515, "symmetry": "A", "relative_intensity": 27, "raman_active": true, "kinetic_energy": "F 75%, V 21%"}, {"frequency_cm-1": 520, "symmetry": "A", "relative_intensity": 32, "raman_active": true, "kinetic_energy": "F 57%, V 32%"}, {"frequency_cm-1": 565, "symmetry": "A", "relative_intensity": 15, "raman_active": true, "kinetic_energy": "F 62%, V 28%"}, {"frequency_cm-1": 691, "symmetry": "A", "relative_intensity": 100, "raman_active": true, "kinetic_energy": "O 70%, V 28%", "motion": "stretches V–O"}, {"frequency_cm-1": 829, "symmetry": "A", "relative_intensity": 82, "raman_active": true, "kinetic_energy": "O 75%, V 25%", "motion": "stretches V–O"}, {"frequency_cm-1": 858, "symmetry": "A", "relative_intensity": 85, "raman_active": true, "kinetic_energy": "O 74%, V 24%", "motion": "stretches V–O"}, {"frequency_cm-1": 904, "symmetry": "A", "relative_intensity": 42, "raman_active": true, "kinetic_energy": "O 79%, V 21%", "motion": "stretches V–O"}, {"frequency_cm-1": 957, "symmetry": "A", "relative_intensity": 12, "raman_active": true, "kinetic_energy": "O 82%", "motion": "stretches V–O"}, {"frequency_cm-1": 983, "symmetry": "A", "relative_intensity": 7, "raman_active": true, "kinetic_energy": "O 75%, V 23%", "motion": "stretches V–O"}, {"frequency_cm-1": 1041, "symmetry": "A", "relative_intensity": 4, "raman_active": true, "kinetic_energy": "O 87%", "motion": "stretches V–O"}]}, "ground_state": {"method": "r²SCAN+U", "program": "dft", "energy_above_hull_meV_per_atom": 11, "magnetic_order": "antiferromagnetic"}, "notes_on_the_results": {"notes": ["The second strongest line, at 858 cm⁻¹, is 85% as strong as the strongest, so a small error could make them change places.", "The Born charges, as means over directions and each element's atoms, are 5.57 for V, −2.10 for O and −1.52 for F. A line's dipole needn't follow from the mean Born charges, since their principal values run from 4.06 to 8.01 for V, from −6.82 to −0.49 for O and from −3.34 to −0.59 for F.", "The remaining notes are on the crystal's structure and ground state.", "Started from a learned potential's guess instead, DFT relaxes the crystal into another form, with space group P1 and 12.17 Å³ per atom, which is 5 meV per atom lower."]}, "run_times": {"this_property": ["r²SCAN+U finite-difference Γ-point phonons with their ground state (32 atoms, 54 k-points, spin-polarised): 34 min on 16 vCPUs (AMD EPYC).", "r²SCAN+U single point with Berry-phase polarisation, 97 runs (32 atoms, 140 k-points, spin-polarised): 69 s to 4.3 min each on 16 vCPUs, summing to 2.8 h.", "HSE06 single point (32 atoms, 30 k-points, spin-polarised): 33 min on 16 vCPUs (AMD EPYC).", "HSE06 DFPT permittivity and Born charges with their ground state (32 atoms, 30 k-points, further k-points of its own for the field's response, spin-polarised): 29 min on 32 vCPUs (AMD EPYC).", "Together these used 78 vCPU-hours."]}}